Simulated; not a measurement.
{"material": "P4/mmm TiAl(110) on Cmcm VB(010)", "family": "joints between two conductors", "design": {"substrate": "VB", "film": "TiAl", "fit": 1}, "method": "One abrupt interface between two stoichiometric slabs in vacuum, at 0 K, with the film strained to the substrate. Indices are on the axes of each space group's standard setting. Each crystal was relaxed beforehand in r²SCAN+rVV10 in VASP. The learned potential PET-MAD ranked its faces and endings, and with D3 chose the arrangement, and but for magnetic metals and some other magnets set the film's thinning and inner displacements and each slab's far face, which DFT holds as they are. r²SCAN+rVV10 in our DFT code (PAW, 480 eV, dipole correction) relaxed up to 6 Å on each side of the interface, and the same atoms of each slab alone, for up to three pairs of endings. The values are those of the pair with the highest work of separation less the cost of its two cuts, which is the potential's less what the bare slabs gain in DFT.", "check_against_measurements": {"summary": "The works were compared with published values for 30 pairs. The 6 pairs of solid elements, whose values rest on estimated surface energies, were 0.27 J/m² off (root mean square), but the 24 of a metal on a carbide, nitride or boride, mostly measured as liquid drops and then raised by 28% (the median by which the solid metals' calculated surface energies exceed their liquids' measured surface tensions), were 1.3 J/m² too high on average, and their differences hardly beat predicting none (1.15 against 1.26 J/m²). The work functions of 41 faces, nearly all of elements, were 0.31 eV off, and 0.11 eV too low on average. Works between other compounds, and the distance, are unchecked. About a fifth of the library was added after this comparison: most of its magnets, ordered alloys and semimetals, every crystal of over 24 atoms, and those with Pr, Nd or a noble gas.", "properties": {"work of separation": {"bar": "missed, with an error in a change of 1.18 J/m², against a bar of 0.45 and 1.44 for predicting no change", "least_change_taken_as_resolved": "1.45 J/m²"}, "contact potential": {"bar": "missed, with an error in a change of 0.41 eV, against a bar of 0.30 and 0.82 for predicting no change", "least_change_taken_as_resolved": "0.45 eV"}}}, "warnings": ["Nothing tests how far the two crystals would react in time, or whether this interface could be grown. Other faces, endings or oxygen contents can give very different values."], "caution": "Some of these results are doubtful; see the notes after them.", "substrate": {"formula": "VB", "space_group": "Cmcm", "lattice_lengths_A": [3.031, 7.999, 2.955], "face": "(010)", "cells_in_the_ending": 1, "outer_planes_before_relaxing": "V, B at 0.7 Å, B at 1.7 Å, V at 2.4 Å", "on_the_relaxed_bare_face": "each element's outermost atom lies at a depth of 0.0 Å for V and 0.6 Å for B", "bare_work_function_eV": 3.97}, "film": {"formula": "TiAl", "space_group": "P4/mmm", "lattice_lengths_A": [2.806, 2.806, 4.061], "face": "(110)", "cells_in_the_ending": 1, "outer_planes_before_relaxing": "TiAl, TiAl at 2.0 Å", "on_the_relaxed_bare_face": "each element's outermost atom lies at a depth of 0.0 Å for Al and 0.0 Å for Ti", "note": "The lattice lengths are the unstrained crystal's, and the bare levels the strained film's.", "bare_work_function_eV": 4.2}, "fit": "5 cells of TiAl(110) on 9 of VB(010), with [2-21] along [001], in 80.6 Å² and 168 atoms; the film is strained by +1.1% and −1.1% in the plane and +0.1% along its normal", "values": {"work_of_separation_J_per_m2": 4.57, "shortest_distance_across_A": 2.34, "contact_potential_eV": 0.23}, "standard_errors": {}, "definitions": {"work_of_separation_J_per_m2": "The energy to part the interface into two relaxed slabs, with the film still strained.", "shortest_distance_across_A": "The shortest distance between an atom of the substrate and one of the film.", "contact_potential_eV": "The film's work function less the substrate's, on the bare faces that join."}, "search": ["the learned potential PET-MAD, with D3's dispersion, relaxed 32 placings of 2 pairs of endings, and has a work of separation of 4.79 J/m² for this one", "VB ends, before relaxing and in one cell of its face, in V, B at 0.7 Å, B at 1.7 Å, V at 2.4 Å", "TiAl ends, before relaxing and in one cell of its face, in TiAl, TiAl at 2.0 Å", "TiAl's (110) is (100) on the fcc-like axes that are often used for it"], "other_endings": ["in the same DFT with VB ending in B, V at 0.7 Å, V at 2.3 Å, B at 3.0 Å, which ranks 1.14 J/m² behind: contact potential −1.16 eV and work of separation 3.74 J/m², with a bare work function of 5.35 eV for VB and Al–B nearest across (its joined cell's furthest atom, of B, moved 0.32 Å)"], "bonding": "shortest distance across 2.34 Å (Al–B, the film's atom first); contacts within 1.17 times their covalent radii and 0.7 Å of both atoms' shortest: Al–B 3.7 per nm² at 2.34–2.37 Å, Ti–B 6.2 per nm² at 2.41–2.48 Å, Ti–V 24.8 per nm² at 2.53–3.02 Å, Al–V 21.1 per nm² at 2.54–2.83 Å", "structure": {"cell_A": [[8.866, 0.0, 0.0], [0.0, 9.092, 0.0], [0.0, 0.0, 35.84]], "symbols": "V B B V V B B V V B B V V B B V V B B V V B B V V B B V V B B V V B B V V B B V V B B V V B B V V B B V V B B V V B B V V B B V V B B V V B B V V B B V V B B V V B B V V B B V V B B V V B B V V B B V V B B V V B B V Ti Al Ti Al Ti Al Ti Al Ti Al Ti Al Ti Al Ti Al Ti Al Ti Al Ti Al Ti Al Ti Al Ti Al Ti Al Ti Al Ti Al Ti Al Ti Al Ti Al Ti Al Ti Al Ti Al Ti Al Ti Al Ti Al Ti Al Ti Al Ti Al Ti Al", "substrate_atoms": 108, "positions_from_the_learned_potential_A": [[2.22, 9.09, 6.87], [0.74, 1.51, 7.44], [2.22, 1.52, 8.45], [0.74, 3.03, 9.13], [2.22, 1.52, 10.77], [0.74, 0.0, 11.43], [2.22, 0.0, 12.44], [0.74, 1.52, 13.11], [2.21, 0.0, 14.73], [0.73, 1.52, 15.43], [2.21, 1.52, 16.38], [0.75, 3.03, 17.14], [2.22, 3.03, 6.87], [0.74, 4.54, 7.44], [2.22, 4.55, 8.45], [0.74, 6.06, 9.13], [2.22, 4.55, 10.77], [0.74, 3.03, 11.43], [2.22, 3.03, 12.44], [0.74, 4.54, 13.11], [2.22, 3.03, 14.74], [0.74, 4.53, 15.43], [2.23, 4.55, 16.4], [0.75, 6.07, 17.04], [2.22, 6.06, 6.87], [0.74, 7.57, 7.44], [2.22, 7.58, 8.45], [0.74, 0.0, 9.13], [2.22, 7.58, 10.77], [0.74, 6.06, 11.43], [2.22, 6.06, 12.44], [0.74, 7.58, 13.1], [2.22, 6.05, 14.74], [0.74, 7.57, 15.39], [2.22, 7.57, 16.4], [0.73, 9.05, 17.04], [5.17, 9.09, 6.87], [3.69, 1.51, 7.44], [5.17, 1.52, 8.45], [3.69, 3.03, 9.13], [5.17, 1.52, 10.77], [3.69, 0.0, 11.43], [5.17, 0.0, 12.44], [3.7, 1.52, 13.11], [5.17, 0.01, 14.75], [3.69, 1.53, 15.42], [5.16, 1.52, 16.45], [3.69, 3.02, 17.12], [5.17, 3.03, 6.87], [3.69, 4.54, 7.44], [5.17, 4.55, 8.45], [3.69, 6.06, 9.13], [5.17, 4.55, 10.77], [3.69, 3.03, 11.43], [5.17, 3.03, 12.44], [3.7, 4.54, 13.11], [5.17, 3.04, 14.77], [3.7, 4.55, 15.44], [5.17, 4.55, 16.46], [3.71, 6.1, 17.1], [5.17, 6.06, 6.87], [3.69, 7.57, 7.44], [5.17, 7.58, 8.45], [3.69, 0.0, 9.13], [5.17, 7.58, 10.77], [3.69, 6.06, 11.43], [5.17, 6.06, 12.44], [3.7, 7.58, 13.1], [5.17, 6.06, 14.75], [3.69, 7.57, 15.4], [5.17, 7.59, 16.38], [3.67, 9.08, 17.04], [8.13, 9.09, 6.87], [6.65, 1.51, 7.44], [8.13, 1.52, 8.45], [6.65, 3.03, 9.13], [8.13, 1.52, 10.77], [6.65, 0.0, 11.43], [8.13, 0.0, 12.44], [6.65, 1.52, 13.11], [8.12, 0.01, 14.74], [6.64, 1.52, 15.45], [8.13, 1.51, 16.44], [6.65, 3.04, 17.12], [8.13, 3.03, 6.87], [6.65, 4.54, 7.44], [8.13, 4.55, 8.45], [6.65, 6.06, 9.13], [8.13, 4.55, 10.77], [6.65, 3.03, 11.43], [8.13, 3.03, 12.44], [6.65, 4.54, 13.11], [8.13, 3.03, 14.76], [6.65, 4.54, 15.44], [8.13, 4.54, 16.44], [6.66, 6.07, 17.06], [8.13, 6.06, 6.87], [6.65, 7.57, 7.44], [8.13, 7.58, 8.45], [6.65, 0.0, 9.13], [8.13, 7.58, 10.77], [6.65, 6.06, 11.43], [8.13, 6.06, 12.44], [6.65, 7.58, 13.1], [8.12, 6.05, 14.74], [6.65, 7.58, 15.4], [8.12, 7.58, 16.36], [6.63, 0.01, 17.1], [0.44, 8.21, 28.97], [8.41, 1.84, 28.96], [2.21, 7.3, 27.0], [1.33, 0.94, 27.03], [0.44, 8.21, 25.03], [3.1, 0.03, 25.03], [2.22, 7.35, 22.99], [1.37, 0.97, 23.03], [0.42, 8.38, 20.99], [3.19, 0.1, 20.96], [2.16, 7.52, 18.86], [2.11, 1.31, 18.69], [2.21, 2.75, 28.97], [1.32, 5.48, 28.96], [3.99, 1.84, 27.0], [3.1, 4.57, 27.03], [2.21, 2.75, 25.03], [4.87, 3.66, 25.03], [3.97, 1.8, 23.04], [3.06, 4.58, 23.01], [2.1, 2.86, 20.89], [4.77, 3.55, 21.18], [4.77, 1.45, 18.86], [2.35, 4.66, 18.74], [3.98, 6.39, 28.97], [3.1, 0.03, 28.96], [5.76, 5.48, 27.0], [4.87, 8.21, 27.03], [3.98, 6.39, 25.03], [6.64, 7.3, 25.03], [5.7, 5.48, 23.09], [4.87, 8.19, 23.02], [3.92, 6.36, 20.96], [6.66, 7.16, 21.07], [5.26, 4.91, 18.89], [5.15, 7.72, 18.79], [5.76, 0.94, 28.97], [4.87, 3.66, 28.96], [7.53, 0.02, 27.0], [6.64, 2.75, 27.03], [5.76, 0.94, 25.03], [8.42, 1.84, 25.03], [7.55, 9.08, 23.09], [6.62, 2.72, 23.09], [6.02, 0.71, 21.06], [8.47, 1.96, 21.31], [8.28, 1.17, 18.79], [6.69, 2.92, 19.63], [7.53, 4.57, 28.97], [6.64, 7.3, 28.96], [0.44, 3.66, 27.0], [8.42, 6.39, 27.03], [7.53, 4.57, 25.03], [1.32, 5.48, 25.03], [0.47, 3.7, 23.14], [8.43, 6.43, 23.08], [7.49, 4.62, 21.33], [1.22, 5.59, 21.04], [8.43, 4.72, 18.86], [8.08, 7.49, 18.69]], "relaxed_positions_A": [[2.22, 9.09, 6.87], [0.74, 1.51, 7.44], [2.22, 1.52, 8.45], [0.74, 3.03, 9.13], [2.22, 1.52, 10.77], [0.74, 0.0, 11.43], [2.22, 0.0, 12.44], [0.74, 1.52, 13.11], [2.21, -0.01, 14.74], [0.73, 1.51, 15.45], [2.21, 1.5, 16.4], [0.76, 3.02, 17.16], [2.22, 3.03, 6.87], [0.74, 4.54, 7.44], [2.22, 4.55, 8.45], [0.74, 6.06, 9.13], [2.22, 4.55, 10.77], [0.74, 3.03, 11.43], [2.22, 3.03, 12.44], [0.74, 4.54, 13.12], [2.22, 3.03, 14.75], [0.74, 4.53, 15.45], [2.23, 4.55, 16.42], [0.76, 6.06, 17.07], [2.22, 6.06, 6.87], [0.74, 7.57, 7.44], [2.22, 7.58, 8.45], [0.74, 0.0, 9.13], [2.22, 7.58, 10.77], [0.74, 6.06, 11.43], [2.22, 6.06, 12.44], [0.74, 7.57, 13.11], [2.22, 6.06, 14.75], [0.74, 7.56, 15.41], [2.22, 7.57, 16.42], [0.73, 9.04, 17.08], [5.17, 9.09, 6.87], [3.69, 1.51, 7.44], [5.17, 1.52, 8.45], [3.69, 3.03, 9.13], [5.17, 1.52, 10.77], [3.69, 0.0, 11.43], [5.17, 0.0, 12.44], [3.69, 1.52, 13.11], [5.17, 0.01, 14.75], [3.69, 1.52, 15.45], [5.16, 1.53, 16.47], [3.67, 3.02, 17.14], [5.17, 3.03, 6.87], [3.69, 4.54, 7.44], [5.17, 4.55, 8.45], [3.69, 6.06, 9.13], [5.17, 4.55, 10.77], [3.69, 3.03, 11.43], [5.17, 3.03, 12.44], [3.69, 4.54, 13.12], [5.17, 3.04, 14.77], [3.7, 4.55, 15.47], [5.17, 4.55, 16.48], [3.71, 6.11, 17.12], [5.17, 6.06, 6.87], [3.69, 7.57, 7.44], [5.17, 7.58, 8.45], [3.69, 0.0, 9.13], [5.17, 7.58, 10.77], [3.69, 6.06, 11.43], [5.17, 6.06, 12.44], [3.69, 7.58, 13.11], [5.17, 6.05, 14.75], [3.69, 7.57, 15.42], [5.17, 7.58, 16.39], [3.67, 9.08, 17.07], [8.13, 9.09, 6.87], [6.65, 1.51, 7.44], [8.13, 1.52, 8.45], [6.65, 3.03, 9.13], [8.13, 1.52, 10.77], [6.65, 0.0, 11.43], [8.13, 0.0, 12.44], [6.65, 1.52, 13.12], [8.12, 0.0, 14.75], [6.64, 1.52, 15.47], [8.12, 1.51, 16.46], [6.65, 3.03, 17.16], [8.13, 3.03, 6.87], [6.65, 4.54, 7.44], [8.13, 4.55, 8.45], [6.65, 6.06, 9.13], [8.13, 4.55, 10.77], [6.65, 3.03, 11.43], [8.13, 3.03, 12.44], [6.65, 4.54, 13.12], [8.13, 3.03, 14.77], [6.65, 4.54, 15.47], [8.13, 4.53, 16.47], [6.65, 6.07, 17.08], [8.13, 6.06, 6.87], [6.65, 7.57, 7.44], [8.13, 7.58, 8.45], [6.65, 0.0, 9.13], [8.13, 7.58, 10.77], [6.65, 6.06, 11.43], [8.13, 6.06, 12.44], [6.65, 7.58, 13.1], [8.12, 6.05, 14.75], [6.64, 7.58, 15.41], [8.12, 7.57, 16.37], [6.63, -0.01, 17.11], [0.45, 8.24, 29.09], [8.43, 1.88, 29.09], [2.23, 7.33, 27.12], [1.34, 0.97, 27.16], [0.46, 8.24, 25.15], [3.11, 0.06, 25.16], [2.24, 7.38, 23.09], [1.38, 1.0, 23.12], [0.43, 8.41, 21.07], [3.21, 0.13, 21.05], [2.19, 7.53, 18.89], [2.11, 1.33, 18.73], [2.23, 2.79, 29.09], [1.34, 5.51, 29.09], [4.0, 1.87, 27.12], [3.12, 4.6, 27.16], [2.23, 2.79, 25.15], [4.89, 3.7, 25.16], [3.99, 1.83, 23.17], [3.08, 4.6, 23.1], [2.14, 2.88, 20.98], [4.81, 3.59, 21.29], [4.81, 1.47, 18.88], [2.34, 4.65, 18.78], [4.0, 6.42, 29.09], [3.11, 0.06, 29.09], [5.78, 5.51, 27.12], [4.89, 8.24, 27.16], [4.0, 6.42, 25.15], [6.66, 7.33, 25.16], [5.73, 5.53, 23.22], [4.88, 8.22, 23.13], [3.97, 6.4, 21.06], [6.67, 7.2, 21.16], [5.23, 4.89, 18.93], [5.16, 7.73, 18.82], [5.77, 0.97, 29.09], [4.89, 3.7, 29.09], [7.55, 0.06, 27.12], [6.66, 2.79, 27.16], [5.77, 0.97, 25.15], [8.43, 1.88, 25.16], [7.57, 9.11, 23.21], [6.64, 2.75, 23.21], [6.02, 0.77, 21.19], [8.48, 1.98, 21.39], [8.24, 1.17, 18.84], [6.7, 2.93, 19.7], [7.55, 4.6, 29.09], [6.66, 7.33, 29.09], [0.46, 3.69, 27.12], [8.43, 6.42, 27.16], [7.55, 4.61, 25.15], [1.34, 5.51, 25.16], [0.49, 3.74, 23.24], [8.46, 6.46, 23.18], [7.47, 4.64, 21.44], [1.24, 5.59, 21.13], [8.41, 4.7, 18.88], [8.07, 7.48, 18.73]], "largest_force_eV_per_A": 0.023}, "notes_on_the_results": {"warnings": ["The joined cell has rearranged, moving an atom of Ti in TiAl by 1.4 Å, and another search could end elsewhere."]}, "run_times": ["structure search with the learned potential PET-MAD and D3 (168 atoms): 302 s on 16 vCPUs (Intel Xeon).", "r²SCAN+rVV10 relaxation of a slab in our DFT code, 5 runs (60 to 168 atoms): 37 to 259 s each on 16 vCPUs (AMD EPYC).", "r²SCAN+rVV10 single point of a slab in our DFT code, 5 runs (60 to 168 atoms): 30 to 487 s each on 16 vCPUs (AMD EPYC)."]}